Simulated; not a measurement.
{"formula": "U2Ni21B6", "space_group": "Fm-3m", "property": "magnetic ground state among collinear orders", "method": {"name": "r²SCAN", "program": "dft", "known_error": "On compounds of Ce, Yb and the actinides in our tests, it told rightly whether a magnet has a net moment or is an antiferromagnet in 29 of 41, and gave moments to 30 of 43 that have no magnetic order. Its competing phases and elements may have used any of our builds. Put on one zero, their energies agreed within 0.13 meV per atom in nine of ten, but about one magnetic run in fifty ended in another state."}, "notes": ["The moments are spins alone, and a site's is that within a sphere whose radius is about 0.4 of its atom's shortest bond.", "A label such as Ni1 counts that element's sites, in the structure's order.", "The values with spin–orbit coupling rest on a further run, with no atom moved and the spins started along c. All the others leave it out.", "The polarisation is averaged over about 0.1 eV.", "Moments that are too large can reverse the polarisation's sign, as they do in iron.", "A partly filled 5f shell has several states in r²SCAN, and a calculation can end in one that is up to 0.1 eV per atom above the lowest, with another gap and another ranking of the magnetic orders. In our tests, r²SCAN's volumes for metals with moments on uranium ran from 4% too small to 7% too large.", "The moments on uranium are the spins alone, without the orbital moment, which opposes the spin and is usually as large or larger. The real moments on uranium, and their order, may be quite different, and in many such metals they vanish.", "In our tests r²SCAN made most magnetic metals' net moments too large, a few by over half. A weak moment can be several times too large, and even a large one may not be real.", "DFT can miss strong correlation in the 5f bands of uranium, so the real states at the Fermi level may be quite different."], "caution": "Some of these results are doubtful; see the notes after them.", "values": {"magnetic_order": "ferromagnetic", "kind_of_order_is_decided_in_this_method": false, "net_moment_μB_per_formula_unit": 0.74, "magnetisation_T": 0.029, "site_moments_μB": {"U": 0.48, "Ni1": -0.18}, "spin_polarisation_at_fermi_level_percent": 7, "with_spin_orbit": {"sizes_of_spin_moments_μB": {"U": 0.0, "Ni": 0.0}, "net_spin_moment_μB_per_formula_unit": 0.0}, "without_it_on_the_same_k_points": {"sizes_of_spin_moments_μB": {"U": 0.41, "Ni": {"from": 0.01, "to": 0.18}}, "net_spin_moment_μB_per_formula_unit": 0.39}, "list_of_orders": [{"order": "parallel spins", "energy_meV_per_magnetic_atom": 0}, {"order": "spins opposed in half of the U–U pairs at 5.27 Å (0.4 μB on U and 0.1 μB on Ni)", "energy_meV_per_magnetic_atom": 0.5}, {"order": "no moments", "energy_meV_per_magnetic_atom": 2.5}]}, "structure": {"cell": {"a": 10.548}, "sites": [["U", "8c", 0.25, 0.25, 0.25], ["Ni", "4a", 0, 0, 0], ["Ni", "32f", 0.3852, 0.3852, 0.3852], ["Ni", "48h", 0, 0.1702, 0.1702], ["B", "24e", 0.2655, 0, 0]], "relaxed_in": "r²SCAN", "starting_structure": "a measured one from the Crystallography Open Database"}, "ground_state": {"method": "r²SCAN", "program": "dft", "energy_above_hull_meV_per_atom": 0}, "notes_on_the_results": {"notes": ["By their coarse meshes of k-points, the list's energies can be several meV off.", "The magnetic order is undecided, since the lowest states are too close to rank with confidence. One of them has opposed spins and no net moment, and the values are for another. DFT often gives a metal weak moments that the real one lacks, so this one's may not be real.", "This is the lowest state found from eight collinear starts. The list's distances and energies, per U, are from rougher runs with fewer k-points, on the structure relaxed from parallel spins. An order that turns over less often, as with two layers up and two down, or unevenly, as with one spin in four, lies closer to parallel spins, at +0.2 meV per U with the full k-points, but isn't counted as the best other state.", "Its states at the Fermi level have no value with spin–orbit coupling, since the ground state and the further runs with it and without it don't all have the same net moment, which may or may not be the coupling's doing.", "The moments vanish in a run with spin–orbit coupling, so the magnetic order that is given may exist only without it."]}}